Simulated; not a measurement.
{"material": "amorphous Si₆₉Mg₂₁Al₁₀ oxide", "family": "silicate glasses and oxynitrides", "design": {"base": "Si", "second": "Al", "second_percent": 10, "third": "Mg", "third_percent": 21, "fourth": null, "fourth_percent": 0, "nitrogen": 0}, "nominal_atomic_percent": {"Al": 3.65, "Mg": 7.66, "O": 63.5, "Si": 25.18}, "method": "One cell of this glass, which learned potentials quenched from the melt and DFT then relaxed. One cell's values scatter about the glass's. Springs kept the hot anions from pairing. So fast a quench leaves more disorder than a real glass has, and the composition may really crystallise or unmix. VASP then calculated the cells in r²SCAN+rVV10 at one k-point, without spin. A cell counts as relaxed if no force is over 0.15 eV/Å. A learned potential proposes how the ions follow a strain or a field, and directions in which it slides are pinned. That can leave one cell's modulus a fifth too high. The moduli are Voigt's averages, an upper bound. Neighbours are counted within 1.32 times the cation's usual distance to its three nearest anions, and their means are over the cations. The mean bond length averages each kind of bond's median. The formation energy is from the elements' crystals and molecules, whose runs had their own cutoff and k-meshes, with no correction. The electrons' responses are plain r²SCAN's. The spectrum is of independent electrons on a finer mesh, with the empty bands raised by HSE06's shift. Tauc's line is fitted where α is 30,000 to 200,000 per cm, and no gap is given where it ends well below the cells' lowest transitions. The index is at 633 nm, from ε∞ in a finite field, with that spectrum's dispersion.", "check_against_measurements": {"summary": "Against measurements on dense films and bulk glasses of oxides and oxynitrides, this method's mean error, and its root-mean-square error in a change, were: density 1% low and 5% (45 cases); Young's modulus 18% low and 21% (29 cases); index 1% high and 3% (34 cases); dielectric constant κ 3% low and 37% (76 cases); Tauc gap 13% low and 23% (31 cases, and 1 with no value). Over amorphous materials of all sorts, they were 1% high and 2% for 50 bond lengths, and 1% high and 13% for 53 coordination numbers. No formation energy or thermal conductivity was compared.", "properties": {"density": {"bar": "met", "least_change_taken_as_resolved": "12%"}, "Young's modulus": {"bar": "missed, with an error in a change of 21% (23% among films), against a bar of 11% and 64% for predicting no change", "least_change_taken_as_resolved": "26%"}, "refractive index": {"bar": "missed, with an error in a change of 4.1% among films, against a bar of 3.5% and 19% for predicting no change", "least_change_taken_as_resolved": "7%"}, "dielectric constant κ": {"bar": "missed, with an error in a change of 37% (45% among films), against a bar of 15% and 90% for predicting no change", "least_change_taken_as_resolved": "57%"}, "Tauc gap": {"bar": "missed, with an error in a change of 23%, against a bar of 9% and 39% for predicting no change", "least_change_taken_as_resolved": "26%"}, "mean bond length": {"bar": "missed, with an error in a change of 2.7% among films, against a bar of 2% and 22% for predicting no change", "least_change_taken_as_resolved": "4%"}, "mean coordination number": {"bar": "missed, with an error in a change of 13% (15% among films), against a bar of 10% and 69% for predicting no change", "least_change_taken_as_resolved": "17%"}}}, "atoms_in_the_cell": {"Al": 4, "Mg": 8, "O": 64, "Si": 25}, "density_g_per_cm3": 2.456, "youngs_modulus_gpa": 80.96, "mean_coordination": 4.054, "mean_bond_length_angstrom": 1.73, "formation_energy_ev_per_atom": -2.992, "static_dielectric_constant": 5.347, "refractive_index": 1.522, "tauc_gap_ev": 6.391, "bulk_modulus_gpa": 53.241, "shear_modulus_gpa": 32.473, "electronic_dielectric_constant": 2.289, "hse06_gap_between_levels_at_gamma_ev": 5.514, "failures": [], "structure_from_the_learned_potential": {"cubic_cell_side_angstrom": 11.116, "positions_angstrom": {"Al": [[4.094, 4.779, 6.534], [4.498, 6.067, 2.795], [5.057, 9.385, 6.66], [1.447, 8.432, 10.24]], "Mg": [[1.164, 0.269, 7.704], [0.316, 6.274, 6.36], [4.361, 1.741, 7.732], [9.555, 2.234, 2.758], [2.293, 5.08, 9.052], [10.474, 1.499, 5.586], [1.771, 4.698, 0.91], [9.56, 4.2, 0.793]], "O": [[9.482, 3.026, 7.539], [10.111, 5.521, 8.484], [6.748, 1.423, 1.366], [9.145, 8.627, 0.042], [5.749, 5.139, 3.447], [10.31, 1.47, 9.494], [9.436, 5.762, 3.611], [3.577, 10.909, 0.011], [8.011, 7.396, 9.039], [8.024, 0.94, 8.072], [5.327, 3.483, 1.253], [8.251, 11.099, 11.031], [0.003, 7.576, 9.783], [7.593, 4.8, 7.979], [9.897, 0.706, 3.882], [9.661, 5.251, 6.131], [0.928, 1.992, 6.676], [0.393, 10.039, 2.851], [5.215, 7.226, 9.597], [4.314, 8.407, 0.561], [3.338, 5.705, 5.221], [6.956, 7.325, 0.393], [9.722, 9.301, 4.714], [2.876, 0.872, 8.665], [5.791, 2.824, 8.309], [8.969, 10.018, 2.244], [6.04, 4.654, 10.167], [3.318, 4.341, 10.736], [6.486, 8.365, 6.851], [5.343, 3.898, 5.796], [4.261, 9.537, 5.121], [0.055, 4.898, 1.887], [2.864, 5.185, 2.701], [5.502, 11.099, 7.364], [0.275, 8.131, 6.459], [4.716, 7.69, 3.232], [4.834, 5.988, 0.924], [1.633, 8.659, 0.856], [11.113, 7.507, 2.473], [7.154, 9.758, 8.912], [3.239, 3.271, 7.107], [9.03, 8.96, 7.218], [6.246, 2.634, 3.595], [1.551, 10.061, 9.516], [10.379, 2.334, 0.915], [0.687, 5.028, 10.369], [9.284, 6.013, 10.888], [2.278, 8.414, 3.511], [8.115, 3.517, 1.944], [10.834, 10.795, 6.57], [3.932, 10.139, 2.556], [1.241, 4.736, 7.196], [8.104, 3.018, 9.757], [10.007, 3.22, 4.422], [10.668, 10.811, 0.338], [1.448, 1.302, 10.825], [2.569, 7.201, 9.537], [5.961, 10.204, 0.846], [3.9, 5.813, 7.929], [3.905, 8.615, 7.723], [0.82, 5.835, 4.315], [7.68, 4.307, 5.0], [1.914, 3.565, 4.825], [6.072, 0.747, 9.901]], "Si": [[9.141, 4.643, 7.56], [6.788, 3.793, 9.006], [6.628, 2.865, 2.033], [6.718, 0.34, 0.214], [4.837, 4.492, 0.116], [1.141, 8.682, 2.383], [10.67, 6.073, 9.895], [5.379, 7.33, 0.062], [2.436, 0.213, 10.071], [10.913, 6.025, 3.009], [4.379, 9.949, 1.034], [2.27, 5.042, 4.237], [9.199, 4.57, 4.686], [6.67, 0.119, 8.506], [7.659, 8.56, 7.924], [10.309, 9.271, 6.261], [3.914, 7.311, 8.612], [10.022, 10.272, 3.471], [8.982, 2.035, 8.766], [1.733, 3.353, 6.474], [9.259, 10.09, 0.662], [10.953, 1.231, 11.008], [8.307, 7.378, 10.62], [3.828, 8.943, 3.701], [6.192, 4.014, 4.479]]}}, "structure_relaxed_by_dft": {"cubic_cell_side_angstrom": 11.111, "positions_angstrom": {"Al": [[4.096, 4.777, 6.54], [4.502, 6.056, 2.778], [5.05, 9.383, 6.66], [1.441, 8.431, 10.231]], "Mg": [[1.151, 0.264, 7.702], [0.326, 6.283, 6.353], [4.353, 1.742, 7.728], [9.582, 2.252, 2.76], [2.291, 5.065, 9.047], [10.466, 1.506, 5.587], [1.779, 4.69, 0.912], [9.559, 4.202, 0.795]], "O": [[9.472, 3.02, 7.526], [10.107, 5.498, 8.499], [6.743, 1.42, 1.361], [9.144, 8.622, 0.047], [5.749, 5.126, 3.434], [10.303, 1.467, 9.483], [9.427, 5.763, 3.604], [3.573, 10.907, 0.009], [8.014, 7.383, 9.039], [8.019, 0.925, 8.065], [5.328, 3.477, 1.25], [8.25, 11.096, 11.017], [11.109, 7.577, 9.772], [7.589, 4.802, 7.968], [9.904, 0.718, 3.879], [9.662, 5.26, 6.132], [0.924, 1.989, 6.68], [0.398, 10.035, 2.859], [5.216, 7.229, 9.589], [4.309, 8.402, 0.557], [3.34, 5.707, 5.229], [6.954, 7.312, 0.398], [9.709, 9.304, 4.714], [2.876, 0.862, 8.643], [5.776, 2.832, 8.304], [8.969, 10.018, 2.242], [6.044, 4.662, 10.162], [3.316, 4.329, 10.727], [6.47, 8.349, 6.859], [5.327, 3.883, 5.788], [4.265, 9.518, 5.117], [0.063, 4.884, 1.892], [2.865, 5.187, 2.699], [5.495, 11.09, 7.358], [0.27, 8.138, 6.46], [4.717, 7.68, 3.214], [4.826, 5.982, 0.915], [1.628, 8.659, 0.851], [11.106, 7.501, 2.47], [7.134, 9.741, 8.921], [3.231, 3.278, 7.121], [9.011, 8.965, 7.218], [6.254, 2.626, 3.594], [1.544, 10.057, 9.508], [10.381, 2.342, 0.908], [0.7, 5.033, 10.373], [9.288, 6.007, 10.895], [2.281, 8.4, 3.502], [8.121, 3.515, 1.945], [10.807, 10.803, 6.571], [3.933, 10.133, 2.554], [1.234, 4.74, 7.195], [8.093, 3.012, 9.742], [10.011, 3.231, 4.431], [10.67, 10.809, 0.339], [1.453, 1.311, 10.803], [2.568, 7.201, 9.545], [5.962, 10.194, 0.839], [3.896, 5.815, 7.929], [3.897, 8.624, 7.73], [0.821, 5.833, 4.316], [7.674, 4.306, 5.007], [1.92, 3.564, 4.829], [6.065, 0.75, 9.892]], "Si": [[9.141, 4.641, 7.556], [6.781, 3.799, 8.995], [6.631, 2.862, 2.032], [6.716, 0.34, 0.21], [4.838, 4.486, 0.113], [1.139, 8.677, 2.379], [10.67, 6.072, 9.895], [5.377, 7.326, 0.062], [2.437, 0.214, 10.057], [10.909, 6.018, 3.009], [4.378, 9.945, 1.029], [2.275, 5.043, 4.241], [9.19, 4.579, 4.69], [6.663, 0.111, 8.503], [7.648, 8.545, 7.929], [10.29, 9.275, 6.264], [3.908, 7.312, 8.613], [10.018, 10.275, 3.472], [8.973, 2.028, 8.753], [1.727, 3.353, 6.478], [9.259, 10.088, 0.659], [10.952, 1.234, 10.996], [8.307, 7.369, 10.623], [3.832, 8.931, 3.693], [6.189, 4.006, 4.477]]}}, "run_times": ["melt and quench on the learned potential PET-MAD-S 1.6 (with VASP's single points, to correct its pressure), 6 runs (99 to 101 atoms): 4,930 to 8,057 s each on 4 vCPUs (AMD EPYC).", "r²SCAN+rVV10 relaxation in VASP, 6 runs (99 to 101 atoms): 221 to 764 s each on 16 vCPUs (AMD EPYC, Intel Xeon).", "r²SCAN response to a field in VASP, 4 runs (99 to 101 atoms): 721 to 1,322 s each on 16 vCPUs (AMD EPYC, Intel Xeon).", "r²SCAN response to a field in VASP (again, by damped steps, as the Born charges had missed their sum rule), 3 runs (99 to 101 atoms): 944 to 1,540 s each on 16 vCPUs (AMD EPYC, Intel Xeon).", "r²SCAN+rVV10 force constants in VASP, 4 runs (99 to 101 atoms): 443 to 1,266 s each on 16 vCPUs (AMD EPYC, Intel Xeon).", "r²SCAN+rVV10 elastic constants in VASP, 6 runs (99 to 101 atoms): 645 to 1,116 s each on 16 vCPUs (AMD EPYC, Intel Xeon).", "HSE06 levels in VASP, 4 runs (99 to 101 atoms): 113 to 170 s each on 16 vCPUs (AMD EPYC).", "r²SCAN optical spectrum in VASP, 4 runs (99 to 101 atoms): 531 to 1,001 s each on 16 vCPUs (AMD EPYC)."]}